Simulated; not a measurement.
{"fragment": "SiCl3N(CH3)2", "formula": "SiC2H6NCl3", "face": "CoSi₂(111)", "about": "Part of a network of reactions for the thermal atomic layer deposition of CoSi2 on itself. The slab was cut from the crystal at rev-vdW-DF2's lattice (a = 5.349 Å), and is 10.7 Å thick, with its lowest 50% of atoms held and Si outermost. In rev-vdW-DF2 it had the lowest surface energy of 18 endings of 9 low-index faces that aren't polar, each in its smallest cell, at chemical potentials midway between those of the film's equilibria with its two neighbouring solids. In rev-vdW-DF2's tests of this slab with Cl, CO and an adatom, a finer k-mesh than the energies' moved an energy of adsorption by up to 0.02 eV (1.6%), a wider cell (where the site was the same) by 0.01 eV (1.2%), and more held layers by 0.09 eV (7.5%), where the percentages are of those energies' mean size.", "method": "Plane-wave PAW DFT. rev-vdW-DF2 made the structures and vibrations, from starts that learned potentials proposed, and r²SCAN+rVV10, optB88-vdW and RPBE are single points on those structures. optB88-vdW is close kin to rev-vdW-DF2, so their agreement shows little, and RPBE has no dispersion, so it binds large fragments too weakly. A star marks what is adsorbed. Each fragment is alone in its cell on a clean face, where a film that grows is crowded and rough. Energies are electronic, with no zero-point energy unless they say so. The slab is Co36Si72, with its lowest 54 atoms held, in a cell of 1.12 nm² by 30 Å, with a dipole correction. Its k-mesh is 2×2 shifted for structures and 3×3 shifted for energies, which are extrapolated from a Gaussian smearing of 0.2 eV. Each energy had a search for lower electronic states. rev-vdW-DF2's also tested for a magnet, and the other methods have spin only where it found one. Free molecules and solids were relaxed in rev-vdW-DF2 too, in cells and meshes of their own, and each method has one cutoff for them and the slab. Atoms count as bonded within 1.22 times the sum of their covalent radii plus 0.1 Å, and hollows of different stacking aren't told apart. Wavenumbers are with the slab held still, so by the reduced mass the stretch of a bond to one of its atoms is too low, by up to about half where that atom is much the lighter.", "search": "The learned potential PET-MAD relaxed 112 starts, which were made by bringing the free molecule down onto the face, so a form that lies behind a barrier isn't among them. It then tried 96 changes to the lowest. Another learned potential relaxed 144 more starts. DFT relaxed 4 of the proposed structures.", "known_errors": ["Against 9 binding energies of H, O and small molecules on Ru, Rh and Ir, derived from measurements, the mean absolute error was 0.33 eV (29% of the mean size) in rev-vdW-DF2, 0.49 (43%) in r²SCAN+rVV10, 0.33 (29%) in optB88-vdW and 0.29 (25%) in RPBE. In rev-vdW-DF2, all of them were too strong. RPBE's error is mostly that of NH₃ and two alkanes, which it binds too weakly or not at all. In rev-vdW-DF2, 7 differences between them of over 0.2 eV (0.61 on average) were 25% off, and 100% had the right sign. So rev-vdW-DF2 missed our pass mark (0.2 eV and 25%, with differences under 50% off and 85% right in sign). Trends between faces are barely tested. No measured case had a halogen, a precursor or a large ligand, or was on Mo or a compound.", "A random 75 early fragments were searched again, about three times as hard and from another seed. In rev-vdW-DF2 that found a state over 0.1 eV lower (3% of a mean formation energy) in 6 of them, by at most 0.8 eV. The larger ones among them had had about 50 to 65 starts on PET-MAD, where later ones have 112."], "adsorption_energy_eV": {"reaction": "SiCl3N(CH3)2(g) → SiCl3N(CH3)2*", "rev-vdW-DF2": -0.64, "r²SCAN+rVV10": -0.66, "optB88-vdW": -0.77, "RPBE": 0.36, "range": "1.13 eV, 186% of their mean size (0.13 eV without RPBE)", "signs": "differ, but only by RPBE's"}, "formation_energy_eV": {"reaction": "2 CH4(g) + NH3(g) + SiH4(g) + 3 HCl(g) → SiCl3N(CH3)2* + 6 H2(g)", "rev-vdW-DF2": -1.73, "r²SCAN+rVV10": -1.67, "optB88-vdW": -1.99, "RPBE": 0.17, "range": "2.16 eV, 155% of their mean size (0.32 eV without RPBE)", "signs": "differ, but only by RPBE's"}, "desorption": {"about": "Whole, by detailed balance with an ideal gas, assuming that every collision sticks with no barrier, on 15 sites a nm². It may react sooner. The adsorbate's atoms vibrate harmonically on a rigid slab, with imaginary modes and those under 50 cm⁻¹ raised to that, which understates the entropy of what is loosely bound.", "°C": [200, 300, 400], "rev-vdW-DF2_zero_point_change_on_adsorbing_eV": 0.02, "free_energy_of_adsorption_at_10_Pa_eV": {"rev-vdW-DF2": [0.72, 1.0, 1.26], "r²SCAN+rVV10": [0.7, 0.97, 1.24], "optB88-vdW": [0.59, 0.86, 1.13]}, "log10_rate_constant_per_s": {"rev-vdW-DF2": [11.5, 12.5, 13.2], "r²SCAN+rVV10": [11.2, 12.2, 13.0], "optB88-vdW": [10.1, 11.3, 12.1], "range": [1.4, 1.2, 1.1]}, "unbound_at_this_structure_or_too_weakly_bound_for_a_rate_in": ["RPBE"]}, "in_rev-vdW-DF2": {"bonded": "no bond to the slab", "bonds_to_the_slab_Å": "none, and the nearest contact is 2.96 Å", "own_bonds_Å": {"C1–N5": 1.47, "N5–C6": 1.47, "N5–Si10": 1.73, "Si10–Cl11": 2.06, "Si10–Cl12": 2.04, "Si10–Cl13": 2.04}, "bader_charge_e": -0.01, "bader_charges_e": {"C1": 0.3, "N5": -1.43, "C6": 0.3, "Si10": 2.91, "Cl11": -0.73, "Cl12": -0.74, "Cl13": -0.74}, "work_function_eV": {"clean": 5.15, "with_it": 4.87}, "largest_move_of_a_slab_atom_Å": 0.05, "wavenumbers_cm-1": "16 22 32 41 46 50 118 140 145 174 182 210 226 236 318 330 365 442 568 592 685 942 1038 1078 1121 1127 1241 1392 1416 1423 1438 1438 1457 2899 2901 2961 2966 3024 3028", "structure_Å": "C1 0.00 0.00 3.19; H2 -0.82 -0.01 2.46; H3 0.60 0.91 3.02; H4 -0.43 0.04 4.21; N5 0.82 -1.21 2.99; C6 0.01 -2.43 3.13; H7 -0.80 -2.40 2.38; H8 -0.44 -2.51 4.13; H9 0.63 -3.32 2.93; Si10 2.36 -1.22 3.77; Cl11 2.17 -1.39 5.81; Cl12 3.45 -2.82 3.12; Cl13 3.37 0.51 3.37"}, "run_times": ["a search for a fragment's poses with the learned potential PET-MAD (121 atoms): 1,281 s on 16 vCPUs (Intel Xeon).", "relaxations with a learned potential, and not DFT (121 atoms): 28 s on one shared H100.", "rev-vdW-DF2 relaxation of a slab, 5 runs (108 to 121 atoms): 32 to 629 s each on 16 vCPUs (AMD EPYC, Intel Xeon).", "rev-vdW-DF2 single point on a slab, with a search for lower electronic states, 3 runs (108 to 121 atoms): 27 to 418 s each on 16 vCPUs (AMD EPYC).", "r²SCAN+rVV10 single point on a slab, with a search for lower electronic states, 2 runs (108 to 121 atoms): 159 to 571 s each on 16 vCPUs (AMD EPYC, Intel Xeon).", "optB88-vdW single point on a slab, with a search for lower electronic states, 2 runs (108 to 121 atoms): 43 to 67 s each on 16 vCPUs (AMD EPYC).", "RPBE single point on a slab, with a search for lower electronic states, 2 runs (108 to 121 atoms): 38 to 98 s each on 16 vCPUs (AMD EPYC, Intel Xeon).", "rev-vdW-DF2 force constants of an adsorbate by finite differences in the DFT code, 3 runs (121 atoms): 1,246 to 2,563 s each on 16 vCPUs (Intel Xeon)."]}